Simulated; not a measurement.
{"formula": "Cs2CuNbSe4", "space_group": "Fddd", "property": "relaxed structure and ground state", "method": {"name": "vdW-DF-cx", "program": "VASP 6.6.1", "in_general": "The crystal is relaxed with density functional theory in VASP, a plane-wave PAW code, using vdW-DF-cx, a nonlocal van der Waals functional, with spin. DFT starts from a learned potential's guess (PET-MAD or PET-OMat) where that lies near the starting structure, and from the starting structure too where the guess goes far. A few collinear magnetic orders are tried wherever a moment survives, and the relaxation keeps the starting symmetry unless such an order lowers it. All this is at 0 K, for perfectly ordered crystals, without zero-point energy, spin–orbit coupling or a Hubbard U. VASP gives the energies, forces and stresses, and our own optimiser moves the atoms and the cell, with the stress corrected for the finite cutoff."}, "structure": {"origin_choice": 2, "cell": {"a": 5.761, "b": 14.359, "c": 25.139}, "sites": [["Cs", "16g", 0.125, 0.125, 0.4459], ["Cu", "8a", 0.125, 0.125, 0.125], ["Nb", "8b", 0.125, 0.125, 0.625], ["Se", "32h", 0.1218, 0.2786, 0.9301]], "relaxed_in": "vdW-DF-cx", "starting_structure": "a measured one from the Crystallography Open Database", "before_relaxation": {"space_group": "Fddd", "origin_choice": 2, "cell": {"a": 5.804, "b": 14.486, "c": 25.418}, "sites": [["Cs", "16g", 0.125, 0.125, 0.4469], ["Cu", "8a", 0.125, 0.125, 0.125], ["Nb", "8b", 0.125, 0.125, 0.625], ["Se", "32h", 0.1181, 0.2796, 0.9292]]}}, "values": {"volume_Å3_per_atom": 32.49, "density_g_per_cm3": 4.72, "formation_energy_eV_per_atom": -0.982, "band_gap_eV": 1.67, "least_direct_gap_eV": 2.03, "magnetic_order": "none"}, "measured": ["Measured at 293 K: a = 5.804 Å, b = 14.486 Å and c = 25.418 Å (Rumpf et al., European Journal of Solid State and Inorganic Chemistry 34, 1187, 1997; COD 4030903). The relaxed volume is 2.7% smaller. In the measured cell, the relaxed fractional coordinates put every atom within 0.04 Å of its measured place."], "notes_on_the_results": {"notes": ["Relaxed Cs₂CuNbSe₄: space group Fddd, 16 atoms in the primitive cell, 32.49 Å³ per atom, 4.72 g/cm³", "Neighbours: Cs has 8 Se at 3.64 to 3.86 Å. Cu has 4 Se at 2.44 Å and 2 Nb at 2.88 Å [CuSe₄ tetrahedron]. Nb has 4 Se at 2.42 Å and 2 Cu at 2.88 Å [NbSe₄ tetrahedron]. Se has 1 Nb at 2.42 Å, 1 Cu at 2.44 Å (Nb–Se–Cu 73°) and 4 Cs at 3.64 to 3.86 Å.", "Formation energy: −0.982 eV per atom, from bcc Cs (space group Im-3m), fcc Cu (space group Fm-3m), bcc Nb (space group Im-3m) and trigonal Se (space group P3_121).", "Magnetism: no moments survive from a start with parallel spins.", "Band gap (vdW-DF-cx): 1.67 eV, indirect, from a point near k = (0.6, 0, 0) to Γ. The least direct gap is 2.03 eV, at a point near k = (0.47, 0, 0). Here k is in the reciprocal axes of the conventional cell."]}, "run_times": {"this_calculation": ["VASP, vdW-DF-cx single point, 2 runs (16 atoms): 1.9 min (48 k-points) and 2.0 min (15 k-points, spin-polarised, light settings) on 32 vCPUs (Intel Xeon).", "The learned potential PET-OMat, finite-difference Hessian to precondition DFT's relaxation (16 atoms): 11 s on 4 vCPUs (AMD EPYC).", "VASP, vdW-DF-cx relaxation (16 atoms, 15 k-points, 4 steps): 5.2 min on 32 vCPUs (Intel Xeon).", "VASP, vdW-DF-cx single point with band energies (16 atoms, 20 k-points, bands at 103 k-points): 5.6 min on 32 vCPUs (AMD EPYC).", "Together these used 7.9 vCPU-hours."]}}